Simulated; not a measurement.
{"formula": "Ni2Pd3O8", "space_group": "C2/m", "property": "band gap", "method": {"name": "HSE06, without phonons or spin–orbit coupling", "program": "dft", "known_error": "In our tests on 44 magnetic insulators of 3d metals, HSE06 missed the measured gap, mostly an edge of absorption, by 0.7 eV on average, and was usually too wide."}, "notes": ["Coordinates of k are in the reciprocal axes of the conventional cell.", "The remaining notes are on the crystal's structure and ground state.", "r²SCAN+U can choose the wrong magnetic order, or give one to a crystal that really has none."], "structure": {"cell": {"a": 9.408, "b": 5.925, "c": 5.149, "beta": 97.36}, "sites": [["Ni", "4i", 0.2945, 0, 0.9416], ["Pd", "2a", 0, 0, 0], ["Pd", "4h", 0, 0.2526, 0.5], ["O", "4i", 0.1095, 0, 0.3547], ["O", "4i", 0.3865, 0, 0.6247], ["O", "8j", 0.1249, 0.2317, 0.8515]], "relaxed_in": "r²SCAN+U (U = 2.4 eV on Ni)", "starting_structure": "a calculated one from the Alexandria database"}, "values": {"band_gap_eV": 2.43, "gap_type": "indirect", "valence_top_at": "zone-boundary point k = (1, 0, 0)", "conduction_bottom_at": "zone-boundary point k = (1, 0, −0.5)", "least_direct_gap_eV": 2.53, "least_direct_gap_at": "zone-boundary point k = (1, 0, −0.5)", "sizes_of_the_largest_moments_within_atomic_spheres_μB": {"Ni": 1.67}}, "ground_state": {"method": "r²SCAN+U", "program": "dft", "energy_above_hull_meV_per_atom": 35, "band_gap_eV": 1.21, "magnetic_order": "antiferromagnetic"}, "run_times": {"this_property": ["HSE06 single point with band energies (13 atoms, 50 k-points, bands at 9 k-points, spin-polarised): 49 s on 16 vCPUs (AMD EPYC)."]}}